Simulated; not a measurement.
{"formula": "LiH", "space_group": "Fm-3m", "property": "sound speeds, the Debye temperature, and rough estimates of the thermal conductivity", "method": {"name": "Christoffel's equation for sound, starting from the crystal as relaxed in vdW-DF-cx", "program": "VASP 6.6.1", "run_in": "vdW-DF-cx", "by_quantity": ["Debye temperature, longitudinal speed of sound, transverse speed of sound: vdW-DF-cx, from the elastic constants"], "in_general": "The elastic constants, from strained cells in the ground state's own method, give the speeds and the Debye temperature. Cahill's model gives the conductivity of a glass, and Slack's formula a rough one for the crystal, with no scattering calculated and the anharmonicity guessed from Poisson's ratio. In our test on 51 measured crystals, with r²SCAN's elastic constants, Slack's was typically off by a factor of 2.6, either way. The ground state's own program gives the stresses. Our own scripts fit the elastic constants to them, and apply the published formulas."}, "values": {"longitudinal_sound_speed_of_a_polycrystal_in_km/s": 10.61, "shear_sound_speed_of_a_polycrystal_in_km/s": 7.24, "Debye_mean_of_the_sound_speeds_in_km/s": 7.87, "highest_sound_speed_in_any_direction_in_km/s": 11.02, "lowest_sound_speed_in_any_direction_in_km/s": 6.62, "acoustic_impedance_of_a_polycrystal_in_MRayl": 8.5, "Debye_temperature_from_the_elastic_constants_in_K": 1159, "least_lattice_thermal_conductivity_at_300_K_by_Cahill's_model_in_W/(m_K)": 1.87, "lattice_thermal_conductivity_at_300_K_by_Slack's_formula_in_W/(m_K)": 115.3}, "structure": {"cell": {"a": 4.042}, "sites": [["Li", "4a", 0, 0, 0], ["H", "4b", 0.5, 0.5, 0.5]], "relaxed_in": "vdW-DF-cx", "starting_structure": "a measured one, of the deuterated compound, from the Crystallography Open Database"}, "notes_on_the_results": {"notes": ["Sound, from the elastic constants by VASP's vdW-DF-cx: in a polycrystal 10.61 km/s lengthwise and 7.24 in shear, from a bulk modulus of 34.1 GPa, a shear modulus of 41.9 GPa and a density of 0.80 g/cm³. Its acoustic impedance is 8.5 MRayl.", "The three waves' speeds in km/s are 10.05, 7.68 and 7.68 along a. Over all directions they range from 6.62 to 11.02.", "Debye temperature: 1159 K, from a mean speed of 7.87 km/s, which is over the single crystal's directions and weights the slowest waves most.", "Cahill's model gives 1.87 W/(m K) at 300 K for the conductivity that its lattice would have as a glass, which is roughly the least that it could have.", "Slack's formula gives 120 W/(m K) at 300 K, for 2 atoms in the primitive cell and a Grüneisen parameter of 0.88, which is only guessed from Poisson's ratio, 0.06. No scattering of phonons was calculated."]}, "run_times": {"this_calculation": ["The learned potential PET-OMat, finite-difference Hessian to precondition DFT's relaxation, 2 runs (2 atoms): 1 s each on 4 vCPUs (AMD EPYC).", "VASP, vdW-DF-cx relaxation in a fixed cell for the elastic constants, 2 runs (2 atoms, 10×10×10 k-mesh, 1 step): 11 to 13 s each on 16 vCPUs (AMD EPYC).", "Together these used 6.5 vCPU-minutes."]}}